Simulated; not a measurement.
{"material": "amorphous Ta₆₂Hf₁₇Ge₁₁Si₁₀ oxide", "family": "optical oxide films and glasses", "design": {"base": "Ta", "second": "Hf", "second_percent": 17, "third": "Ge", "third_percent": 11, "fourth": "Si", "fourth_percent": 10}, "nominal_atomic_percent": {"Ge": 3.32, "Hf": 5.14, "O": 69.79, "Si": 3.02, "Ta": 18.73}, "method": "One cell of this glass, which learned potentials quenched from the melt and DFT then relaxed. One cell's values scatter about the glass's. Springs kept the hot anions from pairing. So fast a quench leaves more disorder than a real glass has, and the composition may really crystallise or unmix. VASP then calculated the cells in r²SCAN+rVV10 at one k-point, without spin. A cell counts as relaxed if no force is over 0.15 eV/Å. A learned potential proposes how the ions follow a strain or a field, and directions in which it slides are pinned. That can leave one cell's modulus a fifth too high. The moduli are Voigt's averages, an upper bound. Neighbours are counted within 1.32 times the cation's usual distance to its three nearest anions, and their means are over the cations. The mean bond length averages each kind of bond's median. The formation energy is from the elements' crystals and molecules, whose runs had their own cutoff and k-meshes, with no correction. The electrons' responses are plain r²SCAN's. The spectrum is of independent electrons on a finer mesh, with the empty bands raised by HSE06's shift. Tauc's line is fitted where α is 30,000 to 200,000 per cm, and no gap is given where it ends well below the cells' lowest transitions. The index is at 633 nm, from ε∞ in a finite field, with that spectrum's dispersion.", "check_against_measurements": {"summary": "Against measurements on dense films and bulk glasses of oxides and oxynitrides, this method's mean error, and its root-mean-square error in a change, were: density 1% low and 5% (45 cases); Young's modulus 18% low and 21% (29 cases); index 1% high and 3% (34 cases); dielectric constant κ 3% low and 37% (76 cases); Tauc gap 13% low and 23% (31 cases, and 1 with no value). Over amorphous materials of all sorts, they were 1% high and 2% for 50 bond lengths, and 1% high and 13% for 53 coordination numbers. No formation energy or thermal conductivity was compared.", "properties": {"density": {"bar": "met", "least_change_taken_as_resolved": "12%"}, "Young's modulus": {"bar": "missed, with an error in a change of 21% (23% among films), against a bar of 11% and 64% for predicting no change", "least_change_taken_as_resolved": "26%"}, "refractive index": {"bar": "missed, with an error in a change of 4.1% among films, against a bar of 3.5% and 19% for predicting no change", "least_change_taken_as_resolved": "7%"}, "dielectric constant κ": {"bar": "missed, with an error in a change of 37% (45% among films), against a bar of 15% and 90% for predicting no change", "least_change_taken_as_resolved": "57%"}, "Tauc gap": {"bar": "missed, with an error in a change of 23%, against a bar of 9% and 39% for predicting no change", "least_change_taken_as_resolved": "26%"}, "mean bond length": {"bar": "missed, with an error in a change of 2.7% among films, against a bar of 2% and 22% for predicting no change", "least_change_taken_as_resolved": "4%"}, "mean coordination number": {"bar": "missed, with an error in a change of 13% (15% among films), against a bar of 10% and 69% for predicting no change", "least_change_taken_as_resolved": "17%"}}}, "atoms_in_the_cell": {"Ge": 3, "Hf": 5, "O": 67, "Si": 3, "Ta": 18}, "density_g_per_cm3": 6.938, "youngs_modulus_gpa": 81.889, "mean_coordination": 5.241, "mean_bond_length_angstrom": 1.94, "formation_energy_ev_per_atom": -3.014, "static_dielectric_constant": 14.022, "refractive_index": 1.989, "tauc_gap_ev": 5.092, "bulk_modulus_gpa": 51.627, "shear_modulus_gpa": 33.136, "electronic_dielectric_constant": 3.821, "hse06_gap_between_levels_at_gamma_ev": 5.123, "failures": [], "structure_from_the_learned_potential": {"cubic_cell_side_angstrom": 10.987, "positions_angstrom": {"Ge": [[8.474, 7.927, 8.21], [6.601, 7.258, 10.755], [6.061, 8.804, 6.337]], "Hf": [[8.447, 2.587, 9.184], [2.463, 5.512, 9.511], [6.342, 5.872, 4.584], [6.427, 1.274, 6.689], [8.224, 0.366, 3.533]], "O": [[6.826, 1.911, 10.329], [5.462, 5.386, 6.374], [1.854, 1.67, 8.497], [6.781, 1.693, 2.927], [10.667, 7.68, 1.512], [9.81, 6.381, 3.726], [9.142, 9.32, 8.981], [10.806, 4.077, 1.939], [5.884, 10.477, 6.028], [9.298, 9.132, 3.234], [8.08, 0.941, 7.735], [5.392, 7.77, 5.067], [1.717, 3.74, 10.104], [3.875, 2.161, 10.15], [6.147, 4.423, 3.187], [7.474, 8.247, 0.995], [8.846, 5.86, 1.04], [2.059, 7.354, 2.997], [1.471, 1.713, 2.957], [3.137, 9.96, 7.637], [2.018, 8.438, 0.367], [10.966, 5.161, 5.893], [3.078, 5.772, 0.837], [5.294, 8.27, 7.795], [9.787, 2.775, 7.658], [4.174, 4.671, 8.823], [2.603, 10.486, 1.924], [3.12, 7.471, 9.258], [5.392, 10.978, 1.009], [10.922, 10.539, 1.074], [7.739, 8.328, 6.632], [1.557, 4.229, 4.179], [4.421, 1.709, 7.31], [9.626, 0.729, 9.818], [0.671, 10.024, 9.565], [10.49, 2.451, 5.07], [9.429, 2.737, 0.19], [9.551, 10.732, 5.052], [8.06, 5.618, 5.546], [4.624, 8.439, 2.412], [7.251, 7.062, 3.258], [3.31, 9.582, 4.558], [7.925, 1.516, 5.29], [6.71, 9.983, 3.39], [9.033, 4.512, 9.6], [0.786, 10.056, 3.919], [1.662, 5.52, 7.756], [10.615, 0.073, 7.415], [8.142, 10.957, 1.381], [2.055, 0.892, 5.568], [0.579, 5.858, 10.794], [2.775, 6.739, 5.464], [3.404, 10.453, 10.233], [4.064, 1.176, 3.685], [4.381, 6.055, 3.398], [5.582, 10.787, 8.911], [4.29, 3.357, 1.932], [5.929, 5.804, 0.495], [9.741, 1.573, 2.677], [9.677, 6.831, 7.652], [3.185, 3.812, 6.34], [5.355, 8.504, 10.641], [1.516, 1.336, 0.074], [10.513, 8.218, 5.436], [7.462, 6.99, 9.296], [6.589, 3.091, 7.904], [5.606, 2.812, 5.376]], "Si": [[10.27, 10.496, 8.899], [2.252, 2.266, 9.983], [10.386, 9.471, 4.438]], "Ta": [[4.123, 8.986, 9.082], [6.048, 9.415, 1.799], [0.309, 3.026, 3.448], [9.593, 1.403, 6.432], [3.572, 7.837, 4.058], [1.369, 7.036, 1.258], [1.937, 5.135, 5.922], [4.927, 3.914, 7.29], [1.689, 10.399, 0.216], [2.4, 0.141, 3.669], [9.71, 6.461, 5.763], [9.636, 0.872, 0.867], [10.004, 4.684, 0.197], [2.824, 0.746, 7.205], [5.291, 0.908, 10.335], [5.335, 2.569, 3.51], [4.647, 5.167, 1.762], [8.935, 7.316, 2.434]]}}, "structure_relaxed_by_dft": {"cubic_cell_side_angstrom": 10.975, "positions_angstrom": {"Ge": [[8.475, 7.908, 8.19], [6.591, 7.259, 10.739], [6.062, 8.797, 6.32]], "Hf": [[8.433, 2.586, 9.17], [2.453, 5.53, 9.5], [6.336, 5.858, 4.569], [6.415, 1.28, 6.683], [8.217, 0.363, 3.536]], "O": [[6.81, 1.908, 10.32], [5.45, 5.386, 6.366], [1.826, 1.695, 8.497], [6.788, 1.69, 2.92], [10.659, 7.694, 1.508], [9.805, 6.364, 3.717], [9.137, 9.304, 8.961], [10.827, 4.079, 1.91], [5.883, 10.475, 6.016], [9.282, 9.116, 3.237], [8.071, 0.947, 7.727], [5.399, 7.754, 5.055], [1.663, 3.762, 10.119], [3.839, 2.169, 10.154], [6.139, 4.415, 3.16], [7.488, 8.232, 0.984], [8.858, 5.836, 1.036], [2.053, 7.372, 3.008], [1.48, 1.713, 2.959], [3.138, 9.98, 7.631], [2.033, 8.436, 0.378], [10.959, 5.126, 5.876], [3.06, 5.768, 0.849], [5.288, 8.273, 7.781], [9.795, 2.768, 7.663], [4.152, 4.659, 8.832], [2.61, 10.484, 1.929], [3.12, 7.47, 9.254], [5.38, 0.008, 1.029], [10.897, 10.509, 1.085], [7.743, 8.322, 6.61], [1.583, 4.227, 4.165], [4.425, 1.714, 7.329], [9.616, 0.713, 9.805], [0.686, 9.996, 9.556], [10.476, 2.454, 5.054], [9.421, 2.734, 0.168], [9.546, 10.726, 5.051], [8.047, 5.595, 5.535], [4.645, 8.43, 2.418], [7.244, 7.045, 3.244], [3.326, 9.581, 4.577], [7.917, 1.519, 5.284], [6.713, 9.969, 3.416], [9.025, 4.516, 9.571], [0.787, 10.037, 3.915], [1.651, 5.513, 7.751], [10.617, 0.067, 7.404], [8.116, 10.923, 1.372], [2.031, 0.907, 5.561], [0.575, 5.9, 10.756], [2.789, 6.726, 5.471], [3.4, 10.467, 10.229], [4.066, 1.166, 3.697], [4.371, 6.041, 3.394], [5.581, 10.767, 8.916], [4.285, 3.327, 1.919], [5.918, 5.804, 0.486], [9.726, 1.574, 2.665], [9.674, 6.797, 7.65], [3.174, 3.775, 6.348], [5.351, 8.514, 10.632], [1.475, 1.34, 0.085], [10.492, 8.199, 5.444], [7.445, 6.989, 9.275], [6.59, 3.095, 7.896], [5.599, 2.817, 5.368]], "Si": [[10.275, 10.471, 8.887], [2.213, 2.285, 9.989], [10.373, 9.451, 4.441]], "Ta": [[4.119, 9.002, 9.069], [6.068, 9.418, 1.8], [0.313, 3.027, 3.435], [9.583, 1.398, 6.424], [3.581, 7.826, 4.058], [1.375, 7.029, 1.267], [1.944, 5.12, 5.916], [4.918, 3.912, 7.291], [1.68, 10.387, 0.235], [2.404, 0.129, 3.689], [9.705, 6.431, 5.755], [9.613, 0.864, 0.857], [10.026, 4.675, 0.165], [2.803, 0.775, 7.204], [5.26, 0.91, 10.337], [5.329, 2.563, 3.495], [4.647, 5.147, 1.757], [8.934, 7.297, 2.411]]}}, "run_times": ["melt and quench on the learned potential PET-MAD-S 1.6 (with VASP's single points, to correct its pressure), 6 runs (96 to 103 atoms): 6,289 to 12,061 s each on 4 vCPUs (AMD EPYC).", "r²SCAN+rVV10 relaxation in VASP, 6 runs (96 to 103 atoms): 684 to 3,056 s each on 16 vCPUs (AMD EPYC, Intel Xeon).", "r²SCAN response to a field in VASP, 4 runs (96 to 103 atoms): 1,640 to 2,334 s each on 16 vCPUs (AMD EPYC, Intel Xeon).", "r²SCAN+rVV10 force constants in VASP, 4 runs (96 to 103 atoms): 825 to 1,413 s each on 16 vCPUs (AMD EPYC, Intel Xeon).", "r²SCAN+rVV10 elastic constants in VASP, 6 runs (96 to 103 atoms): 1,591 to 3,097 s each on 16 vCPUs (AMD EPYC).", "HSE06 levels in VASP, 4 runs (96 to 103 atoms): 221 to 308 s each on 16 vCPUs (AMD EPYC, Intel Xeon).", "r²SCAN optical spectrum in VASP, 4 runs (96 to 103 atoms): 486 to 1,142 s each on 16 vCPUs (AMD EPYC, Intel Xeon).", "r²SCAN response to a field in VASP (again, by damped steps, as the Born charges had missed their sum rule), 2 runs (96 to 99 atoms): 2,353 to 2,363 s each on 16 vCPUs (AMD EPYC, Intel Xeon)."]}